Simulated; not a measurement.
{"formula": "Cu2PuO6", "space_group": "P-1", "property": "relaxed structure and formation energy", "method": {"name": "r²SCAN+U+rVV10 (U = 3 eV on Cu)", "program": "dft", "known_error": "On oxides, oxysalts and halides of mono- and divalent Cu in our tests, each left out of the fit of its elements' energies, it missed measured formation enthalpies by 0.02 eV per atom on average."}, "notes": ["A learned potential took the relaxation's first steps, and DFT finished it. No distortion of lower symmetry was looked for, except any that an order of spins or orbitals brings, so the crystal may be unstable against one.", "The values with spin–orbit coupling rest on a further run, with no atom moved and the spins started along c. All the others leave it out. With Pa to Cm we haven't tested the coupling's effect on the formation energy against measurement, and it can differ much between functionals and between programs.", "The hull is built from a list of measured and predicted phases of these elements, in the same method. Most of those were relaxed by a learned potential and then loosely by DFT, which in a few left the potential's cell as it was.", "The energies of the metals with a U, and of O₂, F₂ and Cl₂, each have a shift that is fitted to measured formation enthalpies.", "The density takes Pu's mass number as 244.", "A label such as Cu1 counts that element's sites, in the structure's order.", "Our list of phases has no other structure of this formula, so none was compared.", "A partly filled 5f shell has several states in r²SCAN, and a calculation can end in one that is up to 0.1 eV per atom above the lowest, with another gap and another ranking of the magnetic orders.", "The moments on plutonium are the spins alone, without the orbital moment, which opposes the spin and is usually as large or larger. The real moments on plutonium, and their order, may be quite different, or they may vanish.", "Plutonium has no stable isotope, so this crystal is radioactive.", "Its gap is called direct or indirect in the zone of the magnetic cell, which is twice as large as the crystal's primitive cell and folds its bands. r²SCAN puts the filled 5f levels of plutonium too high and the empty ones too low, so the real gap may be much wider than r²SCAN's, as it was by 1.5 to 2 eV in our tests of three dioxides.", "r²SCAN+U+rVV10 can choose the wrong magnetic order, or give one to a crystal that really has none."], "caution": "Some of these results are doubtful; see the notes after them.", "values": {"formation_energy_eV_per_atom": -1.414, "energy_above_hull_meV_per_atom": 170, "band_gap_eV": 0.27, "gap_is_direct": false, "least_direct_gap_eV": 0.34, "density_g_per_cm3": 7.35, "volume_Å3_per_atom": 11.72, "magnetic_order": "antiferromagnetic", "kind_of_order_is_decided_in_this_method": true, "net_moment_μB_per_formula_unit": 0.0, "formation_energy_with_spin_orbit_eV_per_atom": -1.461, "band_gap_with_spin_orbit_eV": 0.27, "dimensions_of_bonding": 3, "is_polar": false, "nearest_neighbours_Å": {"Pu–O": 1.75, "Cu–O": 1.85}, "neighbours": {"Cu1": "6 O (4 at 1.85 to 1.87 and 2 at 2.40 to 2.65 Å)", "Cu2": "6 O at 1.86 to 2.28 Å", "Pu": "6 O (2 at 1.75 to 1.76 and 4 at 2.05 to 2.34 Å, the nearest two 179° apart) [1 more O at 3.00 Å]", "O1": "4 Cu (1 at 1.85, 2 at 1.86 and 1 at 2.65 Å)", "O2 and O4": "1 Pu at 1.75 to 1.76 Å and 1 Cu at 2.28 to 2.40 Å", "O3": "1 Cu at 1.86 Å and 2 Pu at 2.14 and 2.34 Å", "O5": "1 Cu at 1.99 Å and 2 Pu at 2.05 and 2.34 Å", "O6": "4 Cu (2 at 1.87, 1 at 2.03 and 1 at 2.27 Å)"}, "shortest_distances_of_other_pairs_Å": {"Cu–Cu": 2.9, "Cu–Pu": 3.43, "Pu–Pu": 3.62}, "lowest_mixture_of_other_formulas": [{"formula": "CuO", "space_group": "C2/c", "share_of_atoms": 0.444, "formation_energy_eV_per_atom": -0.818, "structure_is_from": "the Materials Project"}, {"formula": "PuO2", "space_group": "Fm-3m", "share_of_atoms": 0.333, "formation_energy_eV_per_atom": -3.662, "structure_is_from": "the Materials Project"}, {"formula": "O2", "share_of_atoms": 0.222}], "energy_above_that_mixture_meV_per_atom": 170}, "structure": {"cell": {"a": 3.615, "b": 7.409, "c": 8.721, "alpha": 68.42, "beta": 78.84, "gamma": 78.39}, "sites": [["Cu", "2i", 0.0909, 0.0117, 0.2899], ["Cu", "2i", 0.4376, 0.2356, 0.4207], ["Pu", "2i", 0.177, 0.3451, 0.8133], ["O", "2i", 0.0336, 0.7982, 0.611], ["O", "2i", 0.1022, 0.2823, 0.0312], ["O", "2i", 0.2205, 0.8439, 0.1673], ["O", "2i", 0.2394, 0.4097, 0.5968], ["O", "2i", 0.4317, 0.4749, 0.2174], ["O", "2i", 0.4156, 1.0357, 0.655]], "relaxed_in": "r²SCAN+U+rVV10 (U = 3 eV on Cu)", "before_relaxation": {"source": "a calculated one from the Alexandria database", "space_group": "P-1", "cell": {"a": 3.596, "b": 7.859, "c": 9.124, "alpha": 73.4, "beta": 78.9, "gamma": 79.25}, "sites": [["Cu", "2i", 0.071, 0.0596, 0.2611], ["Cu", "2i", 0.4183, 0.2263, 0.4339], ["Pu", "2i", 0.1993, 0.3139, 0.8075], ["O", "2i", 0.0568, 0.7707, 0.6185], ["O", "2i", 0.1056, 0.2811, 0.0155], ["O", "2i", 0.1974, 0.8667, 0.1701], ["O", "2i", 0.2849, 0.3471, 0.5933], ["O", "2i", 0.41, 0.5304, 0.2129], ["O", "2i", 0.4529, 0.9452, 0.6855]]}}, "notes_on_the_results": {"notes": ["The crystal's relaxation moved far from the starting structure.", "Through its 6 O, each Cu shares edges with 5 Cu, and corners with 2 Cu (Cu–O–Cu 150 to 154°) and 3 Pu. Through its 6 O, Pu shares edges with 2 Pu, and corners with 6 Cu.", "The crystal's strongest bonds, judged by their lengths, formed layers before its relaxation, and now form a three-dimensional network. A bond that joins them, Cu–O, has shortened from 2.65 to 1.99 Å.", "The formation energy is relative to Cu's fitted energy, distorted δ-Pu (not its usual form, antiferromagnetic in r²SCAN+rVV10, unlike the real metal) and O₂'s fitted energy.", "Occupations of the d shells' natural orbitals, out of 1 for each spin, with U = 3 eV on Cu: Cu1, 0.99 × 2, 0.98 × 2, 0.66 in both spins; Cu2, majority 0.99 × 3, 0.98, 0.94 and minority 0.99 × 2, 0.98, 0.97, 0.40.", "The electrons with a U may settle in several states, and this is the lowest that a search found in this cell.", "Spin–orbit coupling changes the gap by at most a third, and on average narrows the direct gaps by under a third of the least one, so the bands are taken not to be inverted by it. Its band edges weren't searched for again with spin–orbit coupling, so its gap with that may be too wide."]}, "run_times": {"relaxation_and_ground_state": ["The learned potential PET-OMat, first guess at the structure, which DFT may not use (18 atoms): 10 s on 4 vCPUs (AMD EPYC).", "r²SCAN+U+rVV10 single point, 105 runs: from 19 s (18 atoms, 48 k-points, spin-polarised) to 9.6 min (18 atoms, 144 k-points, spin-polarised, light settings) on 16 vCPUs, summing to 3.7 h.", "r²SCAN+U+rVV10 single point, 37 runs (spin-polarised): from 69 s (36 atoms, 80 k-points, light settings) to 8.9 min (18 atoms, 480 k-points) on 32 vCPUs, summing to 1.8 h.", "r²SCAN+U+rVV10 search for the lowest filling of the orbitals, 2 runs (18 atoms, 12 k-points, spin-polarised, light settings): 55 s to 2.2 min each on 4 vCPUs (Intel Xeon).", "r²SCAN+U+rVV10 search for the lowest filling of the orbitals (36 atoms, 8 k-points, spin-polarised, light settings): 46 s on 16 vCPUs (Intel Xeon).", "r²SCAN+U+rVV10 relaxation, 12 runs (spin-polarised): from 85 s (36 atoms, 48 k-points, 2 steps) to 31 min (18 atoms, 176 k-points, 22 steps) on 16 vCPUs, summing to 2.5 h.", "r²SCAN+U+rVV10 single point with band energies, 4 runs (36 atoms, spin-polarised): from 1.7 min (36 k-points, bands at 16 k-points) to 4.2 min (240 k-points, bands at 45 k-points) on 16 vCPUs, summing to 13 min.", "r²SCAN+U+rVV10+SOC single point with band energies (36 atoms, 36 k-points, bands at 16 k-points): 17 min on 16 vCPUs (Intel Xeon).", "Together these used 166 vCPU-hours."]}}